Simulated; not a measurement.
{"formula": "ZnTcF6", "space_group": "R-3", "property": "relaxed structure and formation energy", "method": {"name": "r²SCAN", "program": "dft", "known_error": "On oxides and halides in our tests, it missed measured formation enthalpies by 0.07 eV per atom and volumes by 1% on average. Its competing phases and elements may have used any of our builds. Put on one zero, their energies agreed within 0.13 meV per atom in nine of ten, but about one magnetic run in fifty ended in another state."}, "notes": ["A learned potential took the relaxation's first steps, and DFT finished it. No distortion of lower symmetry was looked for, except any that an order of spins or orbitals brings, so the crystal may be unstable against one.", "The hull is built from a list of measured and predicted phases of these elements, in the same method. Most of those were relaxed by a learned potential and then loosely by DFT, which in a few left the potential's cell as it was.", "In our tests the cohesive energies of 22 transition metals missed by 0.4 eV per atom on average, and a compound carries its elements' errors in proportion.", "The density takes Tc's mass number as 98.", "The formation energy is relative to hcp Zn, hcp Tc and F₂ molecules.", "Our list of phases has no other structure of this formula, so none was compared.", "Technetium has no stable isotope, so this crystal is radioactive.", "r²SCAN can choose the wrong magnetic order, or give one to a crystal that really has none."], "caution": "Some of these results are doubtful; see the notes after them.", "values": {"formation_energy_eV_per_atom": -2.525, "energy_above_hull_meV_per_atom": 0, "cohesive_energy_eV_per_atom": 4.15, "band_gap_eV": 2.57, "gap_is_direct": false, "least_direct_gap_eV": 3.48, "density_g_per_cm3": 4.48, "volume_Å3_per_atom": 12.84, "magnetic_order": "ferromagnetic", "kind_of_order_is_decided_in_this_method": false, "net_moment_μB_per_formula_unit": 3.0, "dimensions_of_bonding": 3, "is_polar": false, "nearest_neighbours_Å": {"Tc–F": 1.94, "Zn–F": 2.02}, "neighbours": {"Zn": "6 F at 2.02 Å [ZnF₆ octahedron]", "Tc": "6 F at 1.94 Å [TcF₆ octahedron]", "F": "1 Tc at 1.94 Å and 1 Zn at 2.02 Å (Tc–F–Zn 141°)"}, "shortest_distances_of_other_pairs_Å": {"Zn–Tc": 3.73}, "lowest_mixture_of_other_formulas": [{"formula": "TcF4", "space_group": "Fdd2", "share_of_atoms": 0.625, "formation_energy_eV_per_atom": -2.376, "structure_is_from": "our own calculations"}, {"formula": "ZnF2", "space_group": "P4_2/mnm", "share_of_atoms": 0.375, "formation_energy_eV_per_atom": -2.591, "structure_is_from": "the Materials Project"}], "energy_above_that_mixture_meV_per_atom": -68}, "structure": {"cell": {"a": 5.076, "c": 13.815}, "sites": [["Zn", "3a", 0, 0, 0], ["Tc", "3b", 0, 0, 0.5], ["F", "18f", 0.0073, 0.372, 0.2484]], "relaxed_in": "r²SCAN", "before_relaxation": {"source": "a calculated one from the Alexandria database", "space_group": "R-3", "cell": {"a": 5.227, "c": 14.007}, "sites": [["Zn", "3a", 0, 0, 0], ["Tc", "3b", 0, 0, 0.5], ["F", "18f", 0.0083, 0.3827, 0.2483]]}}, "notes_on_the_results": {"notes": ["Another state ties with parallel spins, which are shown by convention.", "The lowest orders that were compared lie within 1 meV per magnetic atom of each other, so in this method the crystal would order only below about 10 K, if at all, unless other pairs of spins couple more strongly.", "Through its 6 F, Zn shares corners with 6 Tc. Through its 6 F, Tc shares corners with 6 Zn.", "The relaxed crystal is itself among the listed phases, one built by analogy with a form of ZnMnF₆.", "The magnetic order is undecided, since the lowest states are too close to rank with confidence.", "The gap depends on the order: in r²SCAN and on the same k-points, another state, with opposed spins and no net moment, has a gap that is 0.12 eV wider.", "The band gap runs from the top of the valence bands at the zone-boundary point k = (0, 0.5, 1) in the majority spin to the bottom of the conduction bands at the zone-boundary point k = (0, 0.5, 1) in the other. The least direct gap within one spin lies at the zone-boundary point k = (0, 0.5, 1). Here k is in the reciprocal axes of the conventional cell.", "Without a U, the gap in r²SCAN of a compound with moments on an open d shell can be several times too narrow."]}, "run_times": {"relaxation_and_ground_state": ["The learned potential PET-MAD, first guess at the structure, which DFT may not use (8 atoms): 12 s on 4 vCPUs (Intel Xeon).", "r²SCAN single point, 8 runs: from 4 s (8 atoms, 4×4×4 k-mesh, light settings) to 24 s (8 atoms, 432 k-points, spin-polarised) on 4 vCPUs (Intel Xeon), summing to 1.8 min.", "r²SCAN single point (16 atoms, 256 k-points, spin-polarised): 25 s on 16 vCPUs (Intel Xeon).", "r²SCAN relaxation (8 atoms, 98 k-points, spin-polarised, 6 steps): 17 s on 4 vCPUs (Intel Xeon).", "r²SCAN single point with band energies, 2 runs (8 atoms, 8×8×8 k-mesh, spin-polarised): 9 s (bands at 7 k-points) and 11 s (bands at 90 k-points) on 16 vCPUs (Intel Xeon).", "Together these used 21 vCPU-minutes."]}}